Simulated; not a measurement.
{"formula": "CaZrSe3", "space_group": "Pnma", "property": "refractive index and optical absorption", "method": {"name": "r²SCAN+rVV10 by independent particles, moved to HSE06's gap, without excitons, local fields, phonons or spin–orbit coupling", "program": "dft", "known_error": "In our tests on 54 crystals with direct gaps over 1.2 eV, it missed the refractive index measured below the gap by 3% on average, while Abbe numbers were about a quarter too high, and absorption near the edge was often only half the measured."}, "caution": "Some of these results are doubtful; see the notes after them.", "structure": {"cell": {"a": 8.746, "b": 3.864, "c": 14.565}, "sites": [["Ca", "4c", 0.101, 0.25, 0.201], ["Zr", "4c", 0.3068, 0.25, 0.9545], ["Se", "4c", 0.0023, 0.25, 0.3945], ["Se", "4c", 0.1749, 0.25, 0.7934], ["Se", "4c", 0.3419, 0.25, 0.543]], "relaxed_in": "r²SCAN+rVV10", "starting_structure": "a calculated one from the Alexandria database"}, "values": {"refractive_index_at_long_wavelengths": 2.96, "electronic_permittivity": 8.77, "refractive_index_at_589_nm": 3.47, "refractive_index_at_589_nm_by_polarisation": {"along a": 3.26, "along b": 3.75, "along c": 3.4}, "birefringence_at_long_wavelengths": 0.247, "birefringence_at_589_nm": 0.49, "abbe_number": null, "onset_of_direct_absorption_at_1_per_μm_eV": 1.45, "onset_above_band_gap_eV": 0.59, "onset_of_direct_absorption_at_10_per_μm_eV": 2.37, "direct_absorption_at_589_nm_per_μm": 8.4, "efficiency_of_an_ideal_solar_cell_0.5_μm_thick_by_direct_absorption_percent": 17.6}, "ground_state": {"method": "r²SCAN+rVV10", "program": "dft", "energy_above_hull_meV_per_atom": 65, "magnetic_order": "none"}, "notes_on_the_results": {"notes": ["Every transition is moved up by 0.37 eV, which makes the least direct gap 0.86 eV, as in HSE06. That is also its band gap.", "The transition across r²SCAN+rVV10's least direct gap, at Γ, is forbidden or nearly so: its Kane energy 2|p|²/m is under 0.01 eV. The first transition at that point whose mean Kane energy is 1 eV or more lies 1.58 eV higher.", "Direct absorption that is under 1 per μm, but can still matter in a thick piece, begins at the least direct gap of 0.86 eV.", "Some polarisation reaches 1 per μm at 1.34 eV, and at 1.81 eV all of them do, a spread of 0.47 eV. By axis, it is first reached at 1.53 eV along a, 1.34 eV along b and 1.81 eV along c.", "Up to 8 eV, the mean ε₂, smoothed by 0.1 eV, has peaks of 12 at 3.1 eV and 9.3 at 5.6 eV.", "Light of 589 nm lies above the direct gap, so the index there is the real part of a complex one, which we haven't tested and which can change fast with the wavelength. The mean index rises by 0.3567 from 656 to 486 nm, for an Abbe number of 6.9, which doesn't count, since the crystal absorbs at or near those wavelengths.", "Sunlight (AM1.5G) offers 52.1 mA/cm² above the band gap of 0.86 eV, of which a film 500 nm thick on a mirror, with no reflection at its front, absorbs 33.7. With only the radiative loss of a perfect absorber with that gap, a film's efficiency would be 17.6%.", "The onsets share the error of HSE06's gap. In our tests on 27 semiconductors to which it gave under 1 eV, HSE06 missed the measured gap by 0.2 eV on average.", "The remaining notes are on the crystal's structure and ground state.", "In r²SCAN+rVV10, a gap as narrow as this crystal's is often half the real one, or less."]}, "run_times": {"this_property": ["HSE06 single point with band energies (20 atoms, 32 k-points, bands at 2 k-points): 57 s on 32 vCPUs (AMD EPYC).", "r²SCAN+rVV10 single point with independent-particle optics (20 atoms, 72 k-points, 270 bands, k·p interpolation between the k-points): 42 s on 16 vCPUs (AMD EPYC).", "r²SCAN+rVV10 single point with independent-particle optics (20 atoms, 72 k-points, 1 k-point for the optics, 66 empty bands): 15 s on 16 vCPUs (AMD EPYC).", "Together these used 46 vCPU-minutes."]}}